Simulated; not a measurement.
{"formula": "K3Tm(PO4)2", "space_group": "P2_1/m", "property": "lattice thermal conductivity", "of": {"temperature_K": 600}, "method": {"name": "the phonons' Boltzmann equation with three-phonon, four-phonon and isotope scattering, and wave-like tunnelling between branches, on forces from r²SCAN", "program": "Our DFT code, phono3py 4.13 and FourPhonon 1.3, with our own scripts for the force constants", "known_error": "In our tests near 300 K, some in PBEsol, crystals that were too anharmonic for this method or had imaginary modes came out at 0.3 to 4 times the measured value."}, "notes": ["The crystal is taken as perfectly ordered, and any mixing of its elements on one kind of site, as in a solid solution, would usually lower the conductivity, and greatly if their masses differ widely.", "An element's sites are numbered in the order in which the structure lists them.", "Wavevectors q are in the reciprocal axes of the conventional cell.", "Our tests of these vibrations against measurement had no crystal with a partly filled 4f shell in the core.", "The remaining notes are on the crystal's structure and ground state.", "Tm is calculated as trivalent, with its 4f electrons held in the core, so their moment and levels are left out. Its PAW file is pslibrary's, regenerated with an added f projector that was set by agreement with VASP.", "Tm's empty 4f level may really lie below the conduction band, and narrow the gap.", "The gap in r²SCAN is usually too narrow, unless a real 4f level lies inside it."], "caution": "Some of these results are doubtful; see the notes after them.", "structure": {"cell": {"a": 7.355, "b": 5.594, "c": 9.275, "beta": 90.83}, "sites": [["K", "2e", 0.0033, 0.25, 0.1913], ["K", "2e", 0.2964, 0.25, 0.9199], ["K", "2e", 0.865, 0.25, 0.5869], ["Tm", "2e", 0.5073, 0.25, 0.2877], ["P", "2e", 0.3177, 0.25, 0.5725], ["P", "2e", 0.726, 0.25, 0.9083], ["O", "2e", 0.2152, 0.25, 0.4257], ["O", "2e", 0.52, 0.25, 0.535], ["O", "2e", 0.6674, 0.25, 0.0677], ["O", "2e", 0.9327, 0.25, 0.8964], ["O", "4f", 0.2685, 0.0252, 0.6613], ["O", "4f", 0.3522, 0.525, 0.168]], "relaxed_in": "r²SCAN", "starting_structure": "a calculated one from the Materials Project"}, "values": {"conductivity_W_per_m_K": null}, "ground_state": {"method": "r²SCAN", "program": "our DFT code", "energy_above_hull_meV_per_atom": 0, "magnetic_order_without_4f_moments": "none"}, "notes_on_the_results": {"notes": ["The conductivity isn't settled, since the calculation gives its phonons a mean width of 8.2% of their frequencies, which is too wide for the method, whose limit is 8%. That width may be the method's error, since the crystal has stiff bonds, with phonons up to 1133 cm⁻¹, and where such bonds swing, as in a molecular ion, this method can overstate four-phonon scattering. Without four-phonon scattering, whose calculated rates are unsure once they are so high, the mean width would be 4.0%. The fitted force constants give no imaginary phonon.", "The solution itself came to 0.89 W/(m K), as a mean over directions. That and the figures below may be far off, and count as no values. In our tests, crystals that were too anharmonic mostly came out at 0.4 to 0.9 times their measured conductivities, but CuI at 4 times. The force constants were fitted to the forces in 70 randomly displaced supercells, with Born charges found by perturbation theory in our DFT code with r²SCAN.", "By direction, the solution came to 0.71 W/(m K) along a, 1.00 along b and 0.96 along c.", "The heat capacity is 2.71 MJ/(m³ K). In displacements as large as classical thermal motion's, the cubic forces are 20% of the harmonic ones. The strongest bonds set that figure, which says little of a loosely held atom. Over all the modes, most of which carry little heat, the phonons' widths are on average 8.2% of their frequencies, and would be 4.0% without four-phonon scattering. Four-phonon collisions make 24% of the scattering of those that carry the heat.", "Half of the heat is carried by phonons below 54 cm⁻¹, and nine tenths below 271, in a spectrum that reaches 1133 and whose widest gap runs from 615 to 931. Half is carried by free paths of over 4.7 nm, in modes that hold 0.66% of the heat capacity. Half is carried by phonons that are faster than 2.6 km/s, and half by those that live longer than 1.6 ps. These medians follow whichever modes still carry the heat, so more scattering can raise them.", "By frequency, in steps of 100 cm⁻¹ from zero, the shares of the heat are 75, 11, 5, 0, 1 and 3%, with 5% above 600. By branch, counted from the lowest at each wavevector, the first 6 carry 25, 27, 18, 2, 2 and 1%, and the other 78 together 26%.", "These are the 8 modes with the largest shares of the heat on this mesh of 175 wavevectors, each with its number of equivalent wavevectors, its frequency, speed and lifetime, and their joint share: branch 3 at q = (0, 0, 1/5), ×2, 43 cm⁻¹, 5.7 km/s, 3.0 ps, 4.1%; branch 1 at q = (0, 0, 1/5), ×2, 20 cm⁻¹, 2.8 km/s, 8.6 ps, 2.8%; branch 2 at q = (0, 0, 1/5), ×2, 21 cm⁻¹, 2.9 km/s, 7.9 ps, 2.7%; branch 1 at q = (0, 1/7, 1/5), ×4, 30 cm⁻¹, 2.9 km/s, 3.9 ps, 2.7%; branch 2 at q = (1/5, 0, 0), ×2, 25 cm⁻¹, 2.6 km/s, 6.6 ps, 2.7%; branch 2 at q = (0, 1/7, 1/5), ×4, 37 cm⁻¹, 3.2 km/s, 2.8 ps, 2.4%; branch 1 at q = (1/5, 1/7, 0), ×4, 37 cm⁻¹, 2.8 km/s, 3.2 ps, 2.4%; branch 2 at q = (0, 1/7, 0), ×2, 27 cm⁻¹, 3.1 km/s, 4.6 ps, 2.4%. The modes nearest Γ also stand for the longer waves that the mesh misses, so their shares, and those of the lowest frequencies, depend on the mesh. The four-phonon rates are sampled at random, so the lifetime and share of a mode that is scattered mostly that way can be far off.", "It would be 24% higher without four-phonon scattering, the same with one isotope of each element, and the same by relaxation times. Tunnelling between modes gives 50% of it, or 0.44 W/(m K), which is left out of the shares of the heat above. Our own correction for the longest sound waves, which phono3py's mesh samples poorly, gives 9% of the conductivity. In grains of 100 nm, whose walls scatter every phonon, it is 0.86 W/(m K), or 97% as much. That includes 0.44 W/(m K) of tunnelling, which was calculated again with the walls' scattering added to the modes' widths. Of the heat in those grains, tunnelling aside, half is carried below 55 cm⁻¹ and nine tenths below 284, and the lowest three branches carry 68%. With tunnelling, the conductivity within such a grain is 0.68 W/(m K) along a, 0.97 along b and 0.91 along c. Tunnelling isn't calculated again for the mean values without four-phonon scattering and with one isotope of each element, but is held at 0.44 W/(m K).", "By the fitted force constants, the lowest optical mode at Γ is 77 cm⁻¹, with 47% of its kinetic energy on Tm, 30% on O (13% on O6) and 19% on K (11% on K1); and the lowest mode of the waves that double the cell, at q = (1/2, 0, 0), is 38 cm⁻¹, moving the atoms mostly along b, with 47% of its kinetic energy on Tm, 27% on O (10% on O6), 13% on K and 12% on P. Under 40 cm⁻¹ the fit can be off by tens of cm⁻¹, and can hide a weak instability. A mode can be low because its atoms are heavy, so these shares needn't show which atom is held most loosely.", "At 600 K its phonons are strongly damped. Heat then also shifts their frequencies, which is left out, and can change the value by a third or more. The widths and the four-phonon share may be too high, and the conductivity too low, since the crystal has stiff bonds, with phonons up to 1133 cm⁻¹, and where such bonds swing, as in a molecular ion, this method can overstate four-phonon scattering. The 4f levels of Tm, which scatter phonons and hold heat in a real crystal, are left out.", "A separate calculation of its harmonic spectrum, by frozen waves, found no imaginary mode at its own wavevectors."]}, "run_times": {"this_property": ["Drawing of randomly displaced supercells: 4 s on 4 vCPUs (Intel Xeon).", "Our DFT code, r²SCAN single point, 74 runs: from 7 s (84 atoms, 4 k-points) to 40 s (140 atoms, 6 k-points) on 16 vCPUs (AMD EPYC), summing to 22 min.", "Our DFT code, r²SCAN DFPT permittivity and Born charges with their ground state (28 atoms, 24 k-points): 1.8 min on 16 vCPUs (AMD EPYC).", "phono3py and FourPhonon, phonon Boltzmann transport with three-phonon scattering and randomly sampled four-phonon processes, after a fit of force constants to given forces (28 atoms, 175 three-phonon q-points): 6.8 min on 16 vCPUs (Intel Xeon).", "Together these used 8.1 vCPU-hours."]}}